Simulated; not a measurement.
{"material": "amorphous SiO₂/largely crystalline HfO₂ with an oxide layer of 50% Mo and 50% P", "family": "dipole layers between amorphous silica and largely crystalline hafnia", "design": {"dopant": "Mo", "codopant": "P", "share": 50}, "added_cations_1e14_per_cm2": {"Mo": 3.63, "P": 3.63}, "method": "Learned potentials made this structure. NEP89 quenched the two films, and PET-MAD relaxed them, and then, with every mass set to 25 u, melted the middle of the stack at 5000 K, held it at 3200 K for 4.5 ps, cooled it to 1400 K in 9 ps and then to 100 K, and relaxed it. r²SCAN at 500 eV (PAW, Γ point, dipole correction) then relaxed it for up to 12 steps, towards 0.12 eV/Å. Atoms tagged 0 stayed where the potentials put them, and those tagged 2 moved as one body. The undoped stacks' and crystalline oxides' values were calculated beforehand in the DFT code, with the same PAW files. A threshold shift is the vacuum step of a blank, which is the same stack with a layer of HfO₂, less this stack's. In trials with P alone, no chain of bonds joined the silica to the hafnia in 3 of 16 cells. The shift of such a cell is that of two separate faces with the oxide between them, and not of a bonded gate stack.", "check_against_measurements": "This method missed its check: for six elements, differences between mean shifts were 0.32 V off, where 0.25 was allowed and predicting no change gives 0.44. That supports a large change's direction, and not its size. The other quantities are unchecked. No measured shift was compared for Mo. No measured shift was compared for P.", "limits": "There is no silicon channel, gate metal or fixed charge, and the layer was put at the interface by hand. The potentials have no explicit long-range electrostatics. PET-MAD's energies favour large dipoles more than r²SCAN's do, so it probably exaggerates differences between layers. The slab's free faces can set its gap. The melt's height is fixed by an assumed volume for each oxide, which the added thickness mostly repeats.", "note": "This is one small glass. Its step scatters from glass to glass by 0.6 to 1.2 V, depending on the layer, so only the mean of many is a prediction. A state's shares are as the DFT code divides it among the atoms, and another division would give other shares.", "zero_of_the_shifts": "The blank only adds HfO₂ to HfO₂, which should shift nothing, yet its vacuum step lies 0.26 ± 0.05 V from that of the stack with no layer, for an unknown cause. So the zero of these shifts is unsure by about that much, and those from the blank were mostly more negative than the measured ones.", "threshold_shift_of_all_cells_V": {"mean": -0.335, "standard_error": 0.084, "cells": 124, "mean_from_the_stack_with_no_layer": -0.061}, "r2SCAN": {"vacuum_step_hafnia_less_silica_eV": -1.761, "slab_gap_eV": 1.71, "highest_filled_state_shares": {"Si": 0.05, "O": 0.95, "Hf": 0.0, "Mo": 0.0, "P": 0.0}, "lowest_empty_state_shares": {"Si": 0.01, "O": 0.37, "Hf": 0.02, "Mo": 0.59, "P": 0.01}, "threshold_shift_V": -0.544, "largest_force_left_eV_per_angstrom": 0.718, "dopants": {"Mo": {"effective_coordination_number": 3.91, "oxygen_bond_angstrom": 1.795, "share_of_its_oxygens_on_Si": 0.31, "share_of_its_oxygens_on_Hf": 0.25}, "P": {"effective_coordination_number": 3.92, "oxygen_bond_angstrom": 1.536, "share_of_its_oxygens_on_Si": 0.38, "share_of_its_oxygens_on_Hf": 0.38}}, "Si_O_Si_bridges": 41, "oxygens_on_one_Si": 15, "O_O_bonds": 0}, "structure_from_the_learned_potentials": {"cell_angstrom": [10.5, 10.5, 31.0], "elements": "Si O Si Si Si O O Si O O Si O O O O O Si O Si O O O O Si O Si Si O O O O Si O O O Si Si Si O O O Si Si Si Si O Si O O O O O O Si O O Si O O O O O O O O O Si O O Si O O Hf Hf O O O O Hf O Hf O O O O O O O Hf O O O O Hf Hf O O O Hf Hf O O Hf Hf O O O Hf O O O O O O O Hf Hf O Hf O O O O O O O O Hf O Hf O Hf Hf O O Hf O Hf O Hf O Hf Hf O O O Mo O O O O O O O O O Mo O O O O O O P Mo O O O Mo O P O P P", "tags": "000101000001100001110101011000110100001110110110101011000011010011101011212221211122111211212222122122212211221122212211112211121211211221221111111111111111111111111111111111", "positions_angstrom": [[4.517, 4.554, 6.44], [3.075, 4.313, 7.133], [4.161, 9.939, 6.457], [7.307, 8.118, 12.453], [8.043, 7.101, 6.523], [4.119, 0.671, 10.542], [4.951, 3.144, 5.784], [3.866, 0.668, 8.938], [1.1, 3.578, 8.8], [8.564, 9.489, 8.889], [5.426, 1.963, 6.801], [9.097, 0.698, 10.881], [9.019, 0.999, 13.331], [9.339, 2.092, 8.528], [1.422, 2.11, 6.693], [8.844, 5.83, 5.926], [1.598, 0.598, 7.274], [5.892, 0.084, 15.592], [3.068, 0.832, 11.776], [8.076, 8.65, 11.194], [9.036, 8.365, 6.585], [3.939, 6.101, 12.029], [6.899, 2.22, 7.366], [0.606, 3.579, 15.562], [2.257, 0.732, 8.752], [5.43, 5.746, 11.504], [9.088, 9.658, 10.406], [7.51, 6.721, 8.02], [4.508, 1.939, 8.155], [8.569, 0.456, 6.632], [1.731, 7.53, 12.118], [0.96, 8.949, 11.922], [5.689, 4.797, 7.547], [1.666, 4.808, 12.262], [2.621, 10.382, 6.238], [6.006, 6.187, 8.319], [9.541, 4.578, 6.642], [8.461, 1.982, 7.147], [2.824, 6.701, 16.758], [5.664, 5.962, 9.91], [0.025, 8.92, 10.6], [9.264, 9.726, 7.421], [1.532, 3.254, 12.737], [2.442, 6.178, 12.682], [1.624, 3.633, 7.247], [0.195, 2.441, 12.521], [10.086, 0.094, 14.089], [5.227, 0.574, 5.986], [8.048, 4.887, 17.161], [0.638, 4.596, 6.383], [1.622, 3.256, 14.362], [5.017, 7.252, 7.598], [0.024, 9.28, 13.21], [6.334, 9.442, 16.746], [9.304, 4.631, 8.275], [4.519, 5.859, 5.449], [5.155, 7.275, 5.972], [0.322, 10.137, 7.466], [9.667, 10.348, 15.672], [3.699, 0.395, 13.241], [6.736, 7.377, 5.588], [0.128, 2.373, 16.513], [4.384, 8.617, 5.551], [4.37, 9.854, 8.097], [6.444, 6.795, 12.237], [9.59, 3.294, 10.671], [9.255, 2.045, 11.856], [8.979, 3.137, 6.125], [4.417, 8.705, 14.428], [10.008, 3.449, 9.16], [2.674, 2.376, 11.974], [9.613, 4.174, 14.964], [3.744, 3.103, 24.031], [2.028, 7.086, 21.368], [8.987, 1.692, 23.545], [3.746, 1.731, 25.505], [1.997, 4.221, 23.728], [0.578, 8.439, 21.607], [0.245, 3.107, 24.026], [3.764, 0.642, 21.768], [3.877, 9.79, 20.339], [3.784, 3.171, 21.751], [5.493, 1.693, 23.545], [3.742, 6.991, 25.476], [1.941, 10.206, 11.63], [0.231, 2.171, 21.986], [7.104, 8.158, 21.759], [1.999, 9.478, 23.717], [5.486, 6.969, 21.436], [5.276, 2.574, 19.519], [7.245, 4.552, 25.549], [1.853, 0.339, 20.235], [3.741, 4.549, 25.551], [0.248, 8.361, 23.997], [5.493, 5.699, 25.115], [8.993, 4.218, 23.734], [0.239, 0.212, 17.972], [3.75, 9.787, 25.535], [8.998, 0.437, 25.123], [3.994, 7.332, 18.26], [5.492, 4.219, 23.739], [0.247, 4.551, 25.544], [7.247, 8.358, 24.001], [2.103, 1.951, 21.401], [0.244, 6.991, 25.469], [5.49, 6.946, 23.523], [5.043, 8.684, 17.256], [8.958, 1.987, 21.079], [5.502, 9.476, 23.72], [1.997, 6.951, 23.519], [1.979, 9.297, 16.436], [7.339, 5.986, 14.952], [7.242, 1.733, 25.506], [0.249, 9.789, 25.535], [0.247, 1.732, 25.496], [7.354, 9.153, 20.036], [3.749, 8.359, 23.998], [7.242, 6.991, 25.477], [5.434, 1.824, 21.418], [6.019, 5.191, 20.932], [6.004, 0.076, 20.622], [4.133, 0.386, 18.667], [8.989, 6.948, 23.52], [7.251, 9.788, 25.54], [7.243, 2.602, 21.858], [5.092, 5.749, 18.252], [0.048, 8.015, 18.585], [1.996, 5.699, 25.108], [9.272, 7.186, 16.023], [7.242, 3.105, 24.032], [9.085, 10.199, 20.452], [9.325, 6.656, 18.043], [8.994, 5.699, 25.11], [10.456, 5.156, 18.814], [8.704, 1.906, 19.091], [5.5, 0.437, 25.124], [2.001, 1.695, 23.543], [8.959, 1.098, 17.381], [8.997, 9.476, 23.718], [2.0, 0.437, 25.121], [5.407, 2.371, 16.808], [0.427, 9.458, 19.844], [4.629, 4.523, 19.69], [5.279, 8.245, 19.804], [7.855, 2.919, 12.232], [8.318, 7.875, 13.732], [7.931, 4.096, 15.62], [3.295, 3.539, 18.324], [6.633, 3.742, 14.256], [1.342, 3.394, 20.036], [7.946, 2.414, 16.15], [0.782, 5.543, 21.141], [6.384, 9.434, 12.843], [5.754, 4.187, 11.969], [2.375, 6.307, 14.323], [3.554, 6.099, 20.381], [5.151, 10.129, 13.968], [3.8, 4.629, 15.587], [7.885, 7.508, 19.001], [9.423, 3.938, 20.687], [7.382, 10.138, 17.781], [5.727, 1.798, 12.985], [7.097, 8.349, 15.786], [2.696, 5.577, 15.709], [1.282, 0.317, 16.35], [3.758, 8.204, 21.925], [2.512, 8.349, 19.602], [1.119, 0.64, 14.523], [4.132, 2.045, 17.853], [2.721, 1.393, 16.677], [6.467, 3.078, 12.852], [1.29, 4.93, 16.185], [0.254, 4.47, 20.159], [8.034, 7.309, 15.158]]}, "structure_after_r2SCAN": {"cell_angstrom": [10.5, 10.5, 31.0], "elements": "Si O Si Si Si O O Si O O Si O O O O O Si O Si O O O O Si O Si Si O O O O Si O O O Si Si Si O O O Si Si Si Si O Si O O O O O O Si O O Si O O O O O O O O O Si O O Si O O Hf Hf O O O O Hf O Hf O O O O O O O Hf O O O O Hf Hf O O O Hf Hf O O Hf Hf O O O Hf O O O O O O O Hf Hf O Hf O O O O O O O O Hf O Hf O Hf Hf O O Hf O Hf O Hf O Hf Hf O O O Mo O O O O O O O O O Mo O O O O O O P Mo O O O Mo O P O P P", "tags": "000101000001100001110101011000110100001110110110101011000011010011101011212221211122111211212222122122212211221122212211112211121211211221221111111111111111111111111111111111", "positions_angstrom": [[4.517, 4.554, 6.44], [3.075, 4.313, 7.133], [4.161, 9.939, 6.457], [7.576, 8.102, 12.473], [8.043, 7.101, 6.523], [4.248, 0.732, 10.502], [4.951, 3.144, 5.784], [3.866, 0.668, 8.938], [1.1, 3.578, 8.8], [8.564, 9.489, 8.889], [5.426, 1.963, 6.801], [9.089, 0.726, 10.954], [9.464, 1.285, 13.396], [9.339, 2.092, 8.528], [1.422, 2.11, 6.693], [8.844, 5.83, 5.926], [1.598, 0.598, 7.274], [6.189, 0.379, 15.617], [3.311, 0.926, 11.811], [8.337, 8.559, 11.182], [9.036, 8.365, 6.585], [4.106, 6.215, 11.999], [6.899, 2.22, 7.366], [0.722, 3.906, 15.438], [2.257, 0.732, 8.752], [5.589, 5.815, 11.516], [9.18, 9.712, 10.388], [7.51, 6.721, 8.02], [4.508, 1.939, 8.155], [8.569, 0.456, 6.632], [1.88, 7.661, 12.009], [1.134, 9.104, 11.855], [5.689, 4.797, 7.547], [1.86, 4.932, 12.09], [2.621, 10.382, 6.238], [6.006, 6.187, 8.319], [9.541, 4.578, 6.642], [8.461, 1.982, 7.147], [3.197, 6.889, 16.631], [5.754, 5.979, 9.916], [0.199, 9.125, 10.532], [9.264, 9.726, 7.421], [1.741, 3.364, 12.553], [2.595, 6.309, 12.573], [1.624, 3.633, 7.247], [0.59, 2.405, 12.016], [10.51, 0.288, 14.06], [5.227, 0.574, 5.986], [8.5, 5.043, 17.355], [0.638, 4.596, 6.383], [1.566, 3.5, 14.156], [5.017, 7.252, 7.598], [0.238, 9.429, 13.184], [6.824, 9.723, 16.641], [9.304, 4.631, 8.275], [4.519, 5.859, 5.449], [5.155, 7.275, 5.972], [0.322, 10.137, 7.466], [10.211, 10.584, 15.666], [4.083, 0.334, 13.127], [6.736, 7.377, 5.588], [0.444, 2.647, 16.39], [4.384, 8.617, 5.551], [4.37, 9.854, 8.097], [6.573, 6.883, 12.246], [9.496, 3.382, 10.646], [9.439, 2.121, 11.838], [8.979, 3.137, 6.125], [4.891, 8.843, 14.519], [10.008, 3.449, 9.16], [3.061, 2.494, 12.107], [9.704, 4.502, 14.999], [4.394, 3.616, 23.842], [2.644, 7.557, 21.219], [9.637, 2.205, 23.357], [4.396, 2.243, 25.317], [2.647, 4.733, 23.54], [1.25, 8.977, 21.466], [0.895, 3.619, 23.838], [4.421, 0.972, 21.547], [4.526, 10.155, 20.054], [4.468, 3.545, 21.573], [6.143, 2.205, 23.356], [4.392, 7.503, 25.288], [2.119, 10.37, 11.65], [0.878, 1.907, 21.616], [7.717, 8.547, 21.565], [2.649, 9.99, 23.528], [6.098, 7.367, 21.261], [5.906, 2.891, 19.36], [7.895, 5.064, 25.361], [2.64, 0.699, 19.845], [4.391, 5.061, 25.363], [0.898, 8.873, 23.809], [6.143, 6.211, 24.926], [9.643, 4.73, 23.546], [0.81, 0.558, 17.852], [4.4, 10.299, 25.347], [9.647, 0.949, 24.934], [4.503, 7.503, 18.096], [6.142, 4.731, 23.551], [0.897, 5.064, 25.355], [7.897, 8.87, 23.813], [2.77, 2.216, 21.191], [0.894, 7.503, 25.28], [6.14, 7.458, 23.334], [5.67, 8.732, 17.076], [9.554, 2.21, 20.925], [6.152, 9.988, 23.532], [2.647, 7.463, 23.33], [2.592, 9.66, 16.375], [7.398, 6.359, 15.464], [7.892, 2.245, 25.318], [0.899, 10.301, 25.347], [0.896, 2.244, 25.308], [7.972, 9.461, 19.805], [4.399, 8.871, 23.81], [7.892, 7.504, 25.289], [6.108, 2.139, 21.233], [6.574, 5.562, 20.776], [6.637, 0.389, 20.41], [4.936, 0.682, 18.287], [9.639, 7.46, 23.331], [7.901, 10.3, 25.352], [7.866, 2.964, 21.696], [5.458, 5.854, 18.118], [0.584, 8.304, 18.534], [2.646, 6.211, 24.919], [9.665, 7.33, 15.967], [7.892, 3.617, 23.844], [9.668, 10.523, 20.183], [9.876, 6.912, 17.988], [9.644, 6.211, 24.921], [10.94, 5.403, 18.867], [9.297, 2.337, 18.95], [6.15, 0.949, 24.936], [2.65, 2.207, 23.355], [9.457, 1.394, 17.306], [9.647, 9.988, 23.529], [2.65, 0.949, 24.933], [5.889, 3.098, 16.674], [1.075, 9.847, 19.642], [5.114, 4.763, 19.726], [5.856, 8.533, 19.586], [8.057, 2.973, 12.387], [8.607, 7.632, 13.673], [8.08, 4.33, 15.828], [3.711, 3.618, 18.442], [6.947, 4.147, 14.265], [2.056, 3.972, 20.266], [8.287, 2.609, 16.137], [1.224, 6.137, 21.107], [6.836, 9.528, 12.911], [5.956, 4.277, 12.008], [2.565, 6.484, 14.212], [4.092, 6.452, 20.287], [5.558, 10.273, 13.971], [3.925, 4.728, 15.443], [8.385, 7.744, 18.831], [10.146, 4.19, 20.902], [7.863, 10.421, 17.691], [5.934, 2.033, 13.292], [7.76, 8.89, 15.559], [2.919, 5.777, 15.6], [1.8, 0.628, 16.222], [4.4, 8.657, 21.727], [3.102, 8.692, 19.407], [1.577, 0.813, 14.373], [4.677, 2.388, 17.634], [3.208, 1.775, 16.501], [6.701, 3.276, 12.996], [1.482, 5.209, 16.086], [0.838, 4.904, 20.264], [8.353, 7.497, 15.213]]}, "run_times": ["melt and quench of 2 cells with the learned potential PET-MAD, 64 runs (174 atoms): 2,265 to 5,448 s each on 4 vCPUs (AMD EPYC, Intel Xeon).", "r²SCAN relaxation, 127 runs (174 atoms): 117 to 1,138 s each on 16 vCPUs (AMD EPYC, Intel Xeon).", "HSE06 single point, 4 runs (174 atoms): 547 to 857 s each on 16 vCPUs (AMD EPYC)."]}